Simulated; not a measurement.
{"formula": "Sc2Pt3Al", "space_group": "R-3m", "property": "Bader charges", "method": {"name": "r²SCAN, with Bader's analysis of the density", "program": "our DFT code", "known_error": "In our tests on over 100 crystals, our DFT code's and VASP's mean charges of an element differed by 0.01 e in the median, and by about 0.3 e at most, in perchlorates, where our DFT code's match a calculation with all the electrons."}, "notes": ["A Bader charge is not an oxidation state: in a salt it's usually smaller, and in an alloy it also counts how the atoms share the space.", "Our own script averages the atoms' charges, and gives any maximum of the density on a bond between two like atoms of a non-metal or metalloid to those atoms.", "Electrons between the atoms, as in an electride, count as an atom's unless the density has a maximum there.", "The values leave out spin–orbit coupling."], "values": {"mean_charges_e": {"Sc": 1.65, "Pt": -1.73, "Al": 1.89}, "mean_basin_volumes_Å3": {"Sc": 11.1, "Pt": 24.2, "Al": 6.4}}, "structure": {"cell": {"a": 5.404, "c": 12.025}, "sites": [["Sc", "6c", 0, 0, 0.3722], ["Pt", "9d", 0.5, 0, 0.5], ["Al", "3a", 0, 0, 0]], "relaxed_in": "r²SCAN", "starting_structure": "a calculated one from the Alexandria database"}, "ground_state": {"method": "r²SCAN", "program": "our DFT code", "energy_above_hull_meV_per_atom": 62, "magnetic_order": "none"}, "run_times": {"this_property": ["Our DFT code, r²SCAN single point with Bader charges (6 atoms, 1,024 k-points): 17 s on 4 vCPUs (AMD EPYC)."]}}